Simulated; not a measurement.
{"formula": "MnCo2", "space_group": "P-3m1", "property": "magnetocrystalline anisotropy and orbital moments", "method": {"name": "r²SCAN with spin–orbit coupling, in the projected form, by second variation, summed by tetrahedra", "program": "dft", "known_error": "On 20 ferromagnetic metals in our tests, given their measured structures and orders, it had the measured easy direction for 16 and the anisotropy constant within a factor of two for 10, but another order can reverse its sign. r²SCAN has no unique form for spins that can tilt. On 60 random magnets with small cells, in the DFT code but with smearing, older PAW data and coarser k-meshes, the spin–orbit part in its multicollinear form, which we trust less, differed from the projected form's by a median of 21%, and had the other sign for 6. In the projected form, second variation came within 10% of self-consistent runs for 56 of the 58 of those that had both."}, "notes": ["These values belong to the calculated collinear order, which may well not be the real one, and another order would have others.", "The anisotropy field is 2K/M, the magnetic hardness is √(K/μ₀M²), and the bound on the energy product is for a coercivity as large as that field.", "The anisotropy is for 0 K, and includes the dipolar energy. We haven't tested the orbital moments against measurements.", "The remaining notes are on the crystal's structure and ground state.", "r²SCAN puts the magnetic metals Cr, Fe and Co too low in energy beside many of their compounds, so one that has been made can seem unstable, most of all where that element is among its competing phases.", "r²SCAN can give a metal moments that are too large, or that the real one lacks, and can choose the wrong order.", "r²SCAN's large moments on Mn made several metals' volumes over 5% too large in our tests."], "caution": "The crystal's structure or ground state is in some doubt; see the notes after the results.", "structure": {"cell": {"a": 4.022, "c": 2.535}, "sites": [["Mn", "1a", 0, 0, 0], ["Co", "2d", "1/3", "2/3", 0.3563]], "relaxed_in": "r²SCAN", "starting_structure": "a calculated one from the Alexandria database"}, "values": {"anisotropy_constant_MJ_per_m3": 2.06, "anisotropy_energy_meV_per_magnetic_atom": 0.15, "easy_axis": "c", "direction_is_clear_of_the_k_point_error": true, "anisotropy_field_T": 2.2, "magnetic_hardness_parameter": 0.68, "bound_on_the_energy_product_kJ_per_m3": 1116, "spin_magnetisation_T": 2.37, "orbital_moments_μB": {"spins along c": {"Mn": 0.021, "Co": 0.079}, "spins along a": {"Mn": 0.015, "Co": 0.075}}}, "ground_state": {"method": "r²SCAN", "program": "dft", "energy_above_hull_meV_per_atom": 108, "magnetic_order": "ferromagnetic"}, "notes_on_the_results": {"notes": ["Spin–orbit coupling is added to the collinear state by second variation. In r²SCAN the spin moments within atomic spheres are Mn 3.40, Co 2.03 μB. The magnetic atoms are taken to be those of Mn and Co.", "The easy axis is c. Spins at right angles to it, along a, cost 0.152 meV per magnetic atom more, so K = 2.06 MJ/m³, to within about 0.02 from the k-points and how they are summed.", "In meV per magnetic atom, the energy along a less that along c is made of +0.146 from spin–orbit coupling in second variation with smearing, +0.002 from removing the smearing and +0.004 from the dipolar fields between the atoms (without a sample's shape). Half the change in each element's spin–orbit energy is Mn +0.045, Co +0.099. That splits what two elements cause together equally between them, and would add up to the first part if second order were exact.", "Orbital moments are means over a site's atoms, projected on orthogonalised (Löwdin) atomic orbitals, in second variation, and positive where parallel to the atom's spin.", "The dipolar part is summed over the spin density of the run without spin–orbit coupling. It leaves out each atom's field on itself, taking an atom to be all the points that lie nearest to it. With touching spheres as the atoms, it would be +0.005 meV per magnetic atom, in place of +0.004.", "In its projected form, r²SCAN sees the spin density only along the direction that is being tested, so a tilt of the spins away from that direction has no exchange field.", "The finest k-mesh has 9,000 points. The directions' energies are summed on it by tetrahedra, which have no smearing but converge more slowly with the k-mesh. The density, the spin and orbital moments and the elements' shares have a Gaussian smearing of 0.1 eV. The PAW data and the cutoff, of 561 eV, are the defaults of the DFT code.", "The remaining notes are on the crystal's structure and ground state.", "The crystal lies 108 meV per atom above another structure of this formula, one from our own calculations in space group Cmmm."]}, "run_times": {"this_property": ["r²SCAN single point (3 atoms, 1,125 k-points, spin-polarised): 6 s on 4 vCPUs (Intel Xeon).", "NumPy and SciPy, dipolar sum over the spin density: 1 s on 4 vCPUs (Intel Xeon).", "r²SCAN single point with force-theorem magnetic anisotropy, continued from the converged state (3 atoms, 1,125 k-points, 9,000-point k-mesh for the non-self-consistent bands, spin-polarised): 47 s on 4 vCPUs (Intel Xeon).", "Together these used 3.6 vCPU-minutes."]}}